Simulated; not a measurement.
{"formula": "Y4Ag2In5", "space_group": "P2/m", "property": "optical response and colour of a metal", "method": {"name": "r²SCAN", "program": "dft", "known_error": "In our tests on 21 metals, its reflectance near 633 nm missed the measured one by 4 percentage points in the median, but by 19 to 28 in copper, TiN and AuAl₂, and in an earlier test by 38 in VN."}, "notes": ["The spectrum is that of independent particles, without local fields or spin–orbit coupling. The free electrons' damping isn't calculated, but taken as 0.1 eV. The transitions between bands are smeared by 0.1 eV, and their lifetimes, which would smooth peaks and dips, are left out.", "A reflectance is a flat surface's at normal incidence, and the colour is that of its mirror reflection in daylight. They and ε are means over polarisations. The film is free-standing and has that mean ε, and the sunlight is AM1.5G. The sphere is far smaller than the wavelength, and a value for a range is a mean over photon energy.", "The lowest plasmon is taken as the first energy at which ε₁ rises through zero with an ε₂ under 2, or under 5 if that zero is sharp. The strongest peak of energy loss can lie far higher. Over 8 eV ε₁ often grazes zero, so the plasmon can be many eV wide, and another zero could have counted. Its energy hasn't been tested against measurement."], "values": {"unscreened_plasma_energy_of_free_electrons_eV": 3.9, "least_unscreened_plasma_energy_over_polarisations_eV": 3.14, "polarisation_of_plasmon_and_onset": "in the direction in which the crystal conducts best", "lowest_plasmon_eV": 12.22, "interband_onset_eV": null, "reflectance_percent": {"450 nm": 50, "550 nm": 50, "633 nm": 50, "650 nm": 51}, "permittivity_at_633_nm": {"ε1": -1.0, "ε2": 15}, "interband_ε2": {"0.5 eV": 66, "0.75 eV": 47, "1 eV": 31, "1.25 eV": 20, "1.5 eV": 17, "2 eV": 15, "3 eV": 13, "5 eV": 5.9}, "plasmonic_quality_−ε1/ε2_at_633_nm": 0.07, "colour_CIELAB": {"L*": 76, "a*": 1, "b*": 0, "C*": 1}, "sunlight_absorbed_by_an_opaque_piece_percent": 41, "daylight_through_a_10_nm_film_percent": 29, "width_of_hyperbolic_range_eV": 0.0, "absorption_of_a_small_sphere_in_water_um2_per_um3": {"400 to 700 nm": 18, "700 to 1350 nm": 6.7}, "mean_interband_ε2_from_800_to_2500_nm": 34}, "structure": {"cell": {"a": 7.716, "b": 3.593, "c": 9.947, "beta": 94.7}, "sites": [["Y", "2m", 0.2417, 0, 0.5606], ["Y", "2m", 0.3247, 0, 0.1226], ["Ag", "2n", 0.4344, 0.5, 0.3655], ["In", "1b", 0, 0.5, 0], ["In", "2n", 0.0568, 0.5, 0.3071], ["In", "2n", 0.3198, 0.5, 0.841]], "relaxed_in": "r²SCAN", "starting_structure": "a calculated one from the Alexandria database"}, "ground_state": {"method": "r²SCAN", "program": "dft", "energy_above_hull_meV_per_atom": 71, "magnetic_order": "none"}, "notes_on_the_results": {"notes": ["The free electrons' plasma energy is 3.90 eV (4.7 along b, 3.7 at 33° from a and 3.1 at 37° from c). The plasmon is given for light polarised in the direction in which the crystal conducts best. That polarisation's ε₁ first rises through zero at 2.51 eV, but with an ε₂ of 13 that is too damped to count as a plasmon. The lowest zero that is sharp, or has little loss, is the plasmon at 12.22 eV.", "For light polarised in the direction in which the crystal conducts best, the ε₂ of the transitions between bands is already over 1 at 0.3 eV, the lowest energy that is looked at, so no onset is given. A clear window, in which it stays under 1 just above the plasmon, is looked for only where the plasmon lies under 5 eV.", "At 633 nm, by axis, ε is −1.8 + 17i nearly perpendicular to the ab plane, −1.6 + 13i along b and 0.38 + 15i at 5° from a. Depending on the polarisation, the reflectance runs from 49 to 53%, a contrast of 4 points.", "The absorption of a small sphere of it in water has no strong, clear peak between 0.5 and 5 eV, but rises to 92 μm² per μm³ by 5 eV. The sphere's plasmon needs ε₁ near −3.5 and a small ε₂.", "From 1.93 eV to 2.73 eV, ε₁ is negative for one polarisation and positive for another. But to count as hyperbolic it has to be larger in size than ε₂ in both, and no such range is 0.05 eV wide. Within that stretch it comes nearest at 2.28 eV, where ε is −2.9 + 15i perpendicular to the ab plane and 2.3 + 16i along a."]}, "run_times": {"this_property": ["r²SCAN single point with independent-particle optics (11 atoms, 216 k-points, 174 bands, k·p interpolation between the k-points): 41 s on 16 vCPUs (AMD EPYC)."]}}